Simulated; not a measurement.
{"formula": "MgGeP2", "space_group": "I-42d", "property": "point defect", "of": {"defect": "Co on Mg's site"}, "method": {"name": "r²SCAN supercell at one k-point, searched from several starting structures in PBEsol, corrected for its size, and set against HSE06's band edges", "program": "VASP 6.6.1, with our DFT code for the band edges and the permittivity, and pydefect 0.10.1 for the correction", "known_error": "Twenty-nine levels of Ti to Cu, nearly all in tetrahedral semiconductors, were 0.2 eV from measured ones on average, but both in gaps of over 3.5 eV were 0.8 too high; formation energies were 0.5 eV off for Schottky and Frenkel pairs, nearly all in halides, and a like calculation of neutral oxygen vacancies was 0.8 eV off."}, "notes": ["Charges from +3 to −3 were calculated, in a supercell of 48 atoms whose images lie 10.5 Å apart. There, at one mean-value k-point, away from Γ, VASP relaxed 32 defect structures with PBEsol, and then, with r²SCAN, the best at each charge that the defect held. A relaxation stops, often at its first step in the second functional, once it is predicted to gain under 4 meV more in the first or 8 meV in the second, and that gain is counted. One that runs out of steps may have up to 50 meV left. The size correction (after Kumagai and Oba) uses a static permittivity of 10.4 to 11.0 by axis.", "Where Co has a partly filled d or f shell, its levels are less sure, since r²SCAN misplaces such a shell.", "The remaining notes are on the crystal's structure and ground state.", "The gap in r²SCAN is typically 20 to 30% too narrow, by our tests."], "caution": "Some of these results are doubtful; see the notes after them.", "structure": {"cell": {"a": 5.765, "c": 10.616}, "sites": [["Mg", "4a", 0, 0, 0], ["Ge", "4b", 0, 0, 0.5], ["P", "8d", 0.2804, 0.25, 0.125]], "relaxed_in": "r²SCAN", "starting_structure": "a calculated one from the Materials Project"}, "values": {"host_band_gap_eV": 2.11, "stable_charges": [1, 0, -1], "transition_levels": [{"charges": "+1/0", "above_valence_band_eV": 0.16, "below_conduction_band_eV": 1.95}, {"charges": "0/-1", "above_valence_band_eV": 1.41, "below_conduction_band_eV": 0.7}], "formation_energy_with_fermi_level_at_valence_band_top_eV": {"+3": 2.42, "+2": 2.1, "+1": 1.57, "0": 1.73, "-1": 3.15, "-2": 5.52, "-3": 8.09}, "formation_energy_with_fermi_level_in_mid_gap_eV": 1.73, "growth_for_these_energies": {"favours_the_defect": "most", "chemical_potentials_from_elements_at_0_K_eV": {"Co": -1.48, "Mg": -1.25}, "in_equilibrium_with": ["solid Mg₃P₂ from the Materials Project", "solid MgP₄ from the Materials Project", "solid CoP₃ from the Materials Project"]}, "unpaired_electrons": {"+1": 2, "0": 3, "-1": 2}, "capture_of_a_carrier": {"charge_before": -1, "captures": "hole", "zero_phonon_line_eV": 1.41, "relaxation_energy_eV": 0.2, "mean_phonon_energy_meV": 28, "huang_rhys_factor": 7.3, "classical_barrier_to_nonradiative_capture_eV": 1.81, "emission_peak_if_radiative_eV": 1.21, "emission_width_at_300_K_eV": 0.25}}, "ground_state": {"method": "r²SCAN", "program": "our DFT code", "energy_above_hull_meV_per_atom": 4, "magnetic_order": "none"}, "notes_on_the_results": {"notes": ["Aligned by the mean electrostatic potential, HSE06's valence-band top lies 0.28 eV below r²SCAN's, and its conduction-band bottom 0.09 eV above r²SCAN's, whose gap is 1.74 eV with the supercell's settings. Unless it is said below, a deep level stays put while those edges move, so its depth changes by that edge's shift.", "At a charge of +1, with two unpaired electrons and 93% of the atoms' spin on one Co, it has 4 P at 2.31 Å, where Mg had 4 P at 2.54 Å. At a charge of 0, with three unpaired electrons and 87% of the atoms' spin on one Co, it has 4 P at 2.35 Å, where Mg had 4 P at 2.54 Å. At a charge of −1, with two unpaired electrons and 94% of the atoms' spin on one Co, it has 4 P at 2.29 to 2.36 Å, where Mg had 4 P at 2.54 Å.", "These energies put the crystal 4 meV per atom above its competing phases of other formulas, which is within the functional's error, so it is taken as level with them, which narrows the chemical potentials' range or fixes them.", "At a charge of −1 the defect can capture a hole from the valence-band top, which frees 1.41 eV. The atoms then move, by 2.0 amu^½ Å in mass-weighted distance, and give 0.20 eV to phonons, so the emission peaks at 1.21 eV. Of that relaxation, 0.05 eV is the correction for the cell's size, mostly for the ions' polarisation beyond it. The motion and its forces are only those within the cell. By the forces that set off that motion, the phonons' mean energy is 28 meV, and so the Huang–Rhys factor is 7.3. That makes the band 0.18 eV wide at half its height in the cold, and 0.25 eV at 300 K. The two states' parabolas cross 1.8 eV up, which is the classical barrier to capture without light. Any error in HSE06's gap passes into these energies. Stiff modes rule the phonons' mean energy, so the Huang–Rhys factor is a lower bound. This isn't the light of a transition within Co's own d or f shells, which wasn't calculated. In our tests in GaN, this method's emission peaks were 0.15 to 0.9 eV too low.", "At a charge of +3 and +2, where it isn't stable, the last carriers may be the band's own, which only so small a cell holds near the defect. The level (+1/0) lies inside r²SCAN's own valence band, and would leave the gap if it moved with that edge to HSE06's. Only the nearest neighbours are listed, so longer bonds may be left out."]}, "run_times": {"this_property": ["Our DFT code, r²SCAN single point (8 atoms, 75 k-points): 6 s on 4 vCPUs (AMD EPYC).", "Our DFT code, HSE06 single point with band energies (8 atoms, 75 k-points, bands at 2 k-points): 31 s on 16 vCPUs (AMD EPYC).", "Our DFT code, r²SCAN single point with band energies (8 atoms, 5×5×5 k-mesh, bands at 4 k-points): 6 s on 4 vCPUs (AMD EPYC).", "Our DFT code, r²SCAN DFPT Γ-point phonons, permittivity and Born charges with their ground state (8 atoms, 5×5×5 k-mesh, further k-points of its own for the field's response): 55 s on 4 vCPUs (AMD EPYC 9R45).", "pydefect, finite-size charge corrections, 40 runs: 2 to 3 s each on 4 vCPUs, summing to 87 s.", "Its runs, timed or not, include those on the perfect crystal, and any on an element, but not those behind its hull of competing phases."]}}